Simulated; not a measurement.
{"series": "The resistance of the Σ85 (760)[001] symmetric tilt boundary in cubic conductors", "what_changes": "the conductor, and with it any crystal structure and the boundary's lowest form, such as which element lies on its plane", "about": "These values are gathered from the members' own records, and the series may have further members that aren't given here. A pair of members is compared in the methods that have both. The methods disagree on it if two put it in opposite orders, each by more than any stated margin, and it's otherwise too close to tell if one is within that margin. Signs are counted likewise. A percentage is null where the mean size is within the margin. Agreement between methods doesn't show that they're right.", "quantities": [{"quantity": "the specific resistance at 300 K, in fΩ m²", "methods_and_checks": [{"for": ["Cu (fcc)", "Al (fcc)", "Rh (fcc)"], "about": "Landauer transmission from plane-wave DFT, in r²SCAN, PBEsol and LAK (the meta-GGA of Lebeda, Aschebrock and Kümmel), across one flat, ordered boundary that r²SCAN relaxed from potentials' proposals. The resistance leaves out the perfect crystals' ballistic one. This method missed its lab check. As a share of what measured polycrystals show for each boundary crossed, which is itself uncertain by up to twofold, the median resistance of clean coincidence boundaries was about 90% in Al, 20% in Cu and 20% in Ni. Against less certain measurements it was about 50% in Au and 80% in Mo. Aluminium's coherent twin resisted 9 times as much as in its one measurement, in each of two programs. Earlier studies by this method missed too, as real boundaries in bulk metals resisted more than the calculated ones."}, {"for": ["Ir (fcc)"], "about": "Landauer transmission from plane-wave DFT, in r²SCAN, PBEsol, LAK (the meta-GGA of Lebeda, Aschebrock and Kümmel) and PBEsol+SOC (with spin–orbit coupling), across one flat, ordered boundary that r²SCAN relaxed from potentials' proposals. The resistance leaves out the perfect crystals' ballistic one. This method missed its lab check. As a share of what measured polycrystals show for each boundary crossed, which is itself uncertain by up to twofold, the median resistance of clean coincidence boundaries was about 90% in Al, 20% in Cu and 20% in Ni. Against less certain measurements it was about 50% in Au and 80% in Mo. Aluminium's coherent twin resisted 9 times as much as in its one measurement, in each of two programs. Earlier studies by this method missed too, as real boundaries in bulk metals resisted more than the calculated ones."}], "members": [{"member": "Cu (fcc)", "note": "Few or none of the search's random starts led straight to this form, so a lower one may well exist. The bicrystal in which it was searched was distorted even in its grains' middles, so thicker grains may have another form.", "r²SCAN": 0.0456, "PBEsol": 0.0453, "LAK": 0.0469}, {"member": "Al (fcc)", "r²SCAN": 0.225, "PBEsol": 0.201, "LAK": 0.223}, {"member": "Ir (fcc)", "note": "Few or none of the search's random starts led straight to this form, so a lower one may well exist. An atom moved by 0.7 Å in the last relaxation, so this form differs from the bicrystal's. In the transmission's longer slab r²SCAN leaves a force of 0.15 eV/Å on a relaxed atom.", "r²SCAN": 0.166, "PBEsol": 0.164, "LAK": 0.171, "PBEsol+SOC": 0.182}, {"member": "Rh (fcc)", "note": "Few or none of the search's random starts led straight to this form, so a lower one may well exist. The bicrystal in which it was searched was distorted even in its grains' middles, so thicker grains may have another form. In the transmission's longer slab r²SCAN leaves a force of 0.11 eV/Å on a relaxed atom.", "r²SCAN": 0.114, "PBEsol": 0.116, "LAK": 0.11}], "agreement": {"margin": 0.02, "all methods": {"on_each_member's_sign": {"agree": 4, "disagree": 0}, "on_each_pair's_order": {"agree": 6, "disagree": 0}}, "PBEsol against r²SCAN": {"on_each_member's_sign": {"agree": 4, "disagree": 0}, "on_each_pair's_order": {"agree": 6, "disagree": 0}, "mean_difference": -0.00607, "mean_absolute_difference_as_percent_of_the_mean_size": 5.1, "mean_absolute_difference_in_changes_between_members_as_percent_of_their_mean_size": 13.5}, "LAK against r²SCAN": {"on_each_member's_sign": {"agree": 4, "disagree": 0}, "on_each_pair's_order": {"agree": 6, "disagree": 0}, "mean_difference": 7.5e-05, "mean_absolute_difference_as_percent_of_the_mean_size": 2.2, "mean_absolute_difference_in_changes_between_members_as_percent_of_their_mean_size": 5.1}}}]}